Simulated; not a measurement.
{"formula": "Ti2Ni4Zn3", "space_group": "C2/m", "property": "relaxed structure and formation energy", "method": {"name": "r²SCAN", "program": "dft", "known_error": "On alloys and other crystals with few anions or none in our tests, it missed measured formation enthalpies by 0.05 eV per atom and volumes by 1.5% on average. Its competing phases and elements may have used any of our builds. Put on one zero, their energies agreed within 0.13 meV per atom in nine of ten, but about one magnetic run in fifty ended in another state."}, "notes": ["The hull is built from a list of measured and predicted phases of these elements, in the same method. Most of those were relaxed by a learned potential and then loosely by DFT, which in a few left the potential's cell as it was.", "In our tests the cohesive energies of 22 transition metals missed by 0.4 eV per atom on average, and a compound carries its elements' errors in proportion.", "The states at the Fermi level are averaged over about 0.1 eV.", "A label such as Ni1 counts that element's sites, in the structure's order.", "The formation energy is relative to ω-Ti (lower in r²SCAN than its usual form), ferromagnetic fcc Ni and hcp Zn.", "Our list of phases has no other structure of this formula, so none was compared."], "structure": {"cell": {"a": 7.775, "b": 3.772, "c": 7.786, "beta": 102.28}, "sites": [["Ti", "4i", 0.3298, 0, 0.7845], ["Ni", "4i", 0.0077, 0, 0.3302], ["Ni", "4i", 0.336, 0, 0.1107], ["Zn", "2a", 0, 0, 0], ["Zn", "4i", 0.3405, 0, 0.438]], "relaxed_in": "r²SCAN", "before_relaxation": {"source": "a calculated one from the Alexandria database", "space_group": "C2/m", "cell": {"a": 7.25, "b": 4.135, "c": 7.744, "beta": 91.05}, "sites": [["Ti", "4i", 0.3321, 0, 0.7856], ["Ni", "4i", 0.0013, 0, 0.3346], ["Ni", "4i", 0.3344, 0, 0.1093], ["Zn", "2a", 0, 0, 0], ["Zn", "4i", 0.3345, 0, 0.4311]]}}, "values": {"formation_energy_eV_per_atom": -0.355, "energy_above_hull_meV_per_atom": 24, "cohesive_energy_eV_per_atom": 3.95, "band_gap_eV": 0.0, "states_at_fermi_level_per_eV_per_atom": 0.42, "unenhanced_sommerfeld_coefficient_mJ_per_K2_per_mol_of_atoms": 0.99, "density_g_per_cm3": 7.84, "volume_Å3_per_atom": 12.4, "magnetic_order": "none", "dimensions_of_bonding": 3, "is_polar": false, "nearest_neighbours_Å": {"Zn–Zn": 2.46, "Ti–Ni": 2.52, "Ni–Zn": 2.53}, "neighbours": {"Ti": "7 Ni at 2.52 to 2.59 Å and 5 Zn (2 at 2.68, 2 at 2.71 and 1 at 2.72 Å) [cuboctahedron]", "Ni1": "6 Zn at 2.53 to 2.70 Å, 3 Ti (2 at 2.54 and 1 at 2.59 Å) and 3 Ni (1 at 2.67 and 2 at 2.70 Å) [cuboctahedron]", "Ni2": "4 Ti (2 at 2.52, 1 at 2.53 and 1 at 2.55 Å), 4 Zn (2 at 2.53, 1 at 2.54 and 1 at 2.57 Å) and 4 Ni (2 at 2.70 and 2 at 2.71 Å) [cuboctahedron]", "Zn1": "8 Ni (4 at 2.53, 2 at 2.56 and 2 at 2.57 Å) and 4 Ti at 2.68 Å [cuboctahedron]", "Zn2": "3 Zn (1 at 2.46 and 2 at 2.65 Å), 6 Ni (2 at 2.53, 2 at 2.54 and 2 at 2.70 Å) and 3 Ti (2 at 2.71 and 1 at 2.72 Å) [cuboctahedron]"}, "shortest_distances_of_other_pairs_Å": {"Ti–Ti": 3.77}, "lowest_mixture_of_other_formulas": [{"formula": "TiNi2Zn", "space_group": "Fm-3m", "share_of_atoms": 0.831, "formation_energy_eV_per_atom": -0.41, "structure_is_from": "the Materials Project"}, {"formula": "Ni16Zn53", "space_group": "Cmce", "share_of_atoms": 0.126, "formation_energy_eV_per_atom": -0.201, "structure_is_from": "the Materials Project"}, {"formula": "TiZn2", "space_group": "P6_3/mmc", "share_of_atoms": 0.044, "formation_energy_eV_per_atom": -0.29, "structure_is_from": "the Materials Project"}], "energy_above_that_mixture_meV_per_atom": 24}, "notes_on_the_results": {"notes": ["DFT reaches this structure both by itself and after a learned potential has taken the relaxation's first steps. No distortion of lower symmetry was looked for, except any that an order of spins or orbitals brings, so the crystal may be unstable against one.", "No lower state came from starting with parallel or opposed spins."]}, "run_times": {"relaxation_and_ground_state": ["The learned potential PET-OMat, first guess at the structure, which DFT may not use (9 atoms): 9 s on 4 vCPUs (Intel Xeon).", "r²SCAN single point, 6 runs (9 atoms): from 7 s (72 k-points, spin-polarised) to 12 s (300 k-points, light settings) on 4 vCPUs (AMD EPYC), summing to 55 s.", "r²SCAN single point, 9 runs: from 8 s (9 atoms, 300 k-points, spin-polarised, light settings) to 28 s (18 atoms, 150 k-points, spin-polarised, light settings) on 16 vCPUs (AMD EPYC), summing to 2.2 min.", "r²SCAN relaxation, 5 runs (9 atoms): from 6 s (144 k-points, 2 steps) to 40 s (128 k-points, spin-polarised, 13 steps) on 16 vCPUs (AMD EPYC), summing to 2.0 min.", "r²SCAN single point with band energies (9 atoms, 384 k-points, bands at 546 k-points): 12 s on 16 vCPUs (AMD EPYC).", "Together these used 74 vCPU-minutes."]}}